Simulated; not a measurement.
{"formula": "LiPuOTe", "space_group": "P4/nmm", "property": "orbital make-up of the electronic states", "method": {"name": "r²SCAN, with Löwdin's projections of the states", "program": "our DFT code", "known_error": "In our tests on 61 crystals, our DFT code and VASP agreed within 0.05 eV on a centre and 1 point on a share nine times in ten, but another choice of orbitals often changes a share by 10 to 60% of itself, and typically moves a centre by 0.1 eV, or by 0.3 for an early metal's d and 0.7 for a metal's p."}, "notes": ["Our DFT code projects the states on free atoms' orbitals, made orthogonal by Löwdin's method, and our own script averages over energy, so counts and shares are approximate.", "A shell's centre is the mean energy of the middle 80% of its filled states, over all its element's atoms, and its marks are the means around their 10% and 90% points. Its count includes its share of the bonds, so a formally empty shell has one too.", "What a shell has below the lowest energy that is counted, as in the 2s bands of N, O and F, is left out, so its count can be short.", "Energies are from the valence-band top, and states are counted down to −12 eV, or −17 for Te 5s. A shell may have gaps between its marks, so its centre is a mean and needn't be a level. Weight in a distant band can pull a mark far out, and the centre too.", "In reality the 5f states of Pu are much changed by spin–orbit coupling and by correlation, which are left out, so their figures are only a rough guide.", "The shares of the highest filled and the lowest empty state are means over any states that are degenerate with them. Those within 0.3 eV can differ, since a flatter band nearby can outweigh that state.", "The rest of the states lies in shells that aren't named, such as most elements' outer s, or in no orbital, as between the atoms. Most metals' empty p shells aren't projected on, so their neighbours' counts and shares take in part of that weight.", "The d shell of Pu is wide enough to take in part of the neighbours' states, so its weight in the filled states can be too high.", "These states are calculated without spin–orbit coupling, which would split Te 5p.", "The remaining notes are on the crystal's structure and ground state.", "A partly filled 5f shell has several states in r²SCAN, and a calculation can end in one that is up to 0.1 eV per atom above the lowest, with another gap and another ranking of the magnetic orders.", "r²SCAN puts the filled 5f levels of plutonium too high and the empty ones too low, so the real gap may be much wider than r²SCAN's.", "r²SCAN can choose the wrong magnetic order, or give one to a crystal that really has none."], "caution": "The crystal's structure or ground state is in some doubt; see the notes after the results.", "values": {"filled_shells": {"Pu 6d": {"electrons_per_atom": 1.5, "centre_eV": -4.86, "lower_mark_eV": -9.3, "upper_mark_eV": -2.2}, "Pu 5f": {"electrons_per_atom": 5.3, "centre_eV": -1.09, "lower_mark_eV": -3.0, "upper_mark_eV": -0.2}, "O 2p": {"electrons_per_atom": 4.7, "centre_eV": -4.87, "lower_mark_eV": -5.7, "upper_mark_eV": -3.3}, "Te 5s": {"electrons_per_atom": 1.7, "centre_eV": -11.4, "lower_mark_eV": -11.7, "upper_mark_eV": -10.4}, "Te 5p": {"electrons_per_atom": 4.9, "centre_eV": -2.9, "lower_mark_eV": -4.2, "upper_mark_eV": -1.7}}, "shares_within_0.3_eV_of_the_valence_band_top_percent": {"Pu 5f": 91, "Te 5p": 4, "Pu 6d": 2, "O 2p": 1, "the rest": 2}, "shares_within_0.3_eV_of_the_conduction_band_bottom_percent": {"Pu 5f": 90, "Pu 6d": 5, "Te 5p": 2, "O 2p": 1, "the rest": 1}, "shares_of_the_highest_filled_state_percent": {"Pu 5f": 84, "Te 5p": 10, "O 2p": 3, "Pu 6d": 1, "the rest": 1}, "shares_of_the_lowest_empty_state_percent": {"Pu 5f": 95, "Pu 6d": 3, "Te 5p": 1, "the rest": 1}, "other_spins_edge_below_the_valence_band_top_eV": 1.23, "other_spins_edge_above_the_conduction_band_bottom_eV": 1.4, "top_and_bottom_have_opposite_spins": false}, "structure": {"origin_choice": 2, "cell": {"a": 4.123, "c": 9.617}, "sites": [["Li", "2a", 0.75, 0.25, 0], ["Pu", "2c", 0.25, 0.25, 0.3808], ["O", "2b", 0.75, 0.25, 0.5], ["Te", "2c", 0.25, 0.25, 0.8133]], "relaxed_in": "r²SCAN", "starting_structure": "a calculated one from the Alexandria database"}, "ground_state": {"method": "r²SCAN", "program": "our DFT code", "energy_above_hull_meV_per_atom": 31, "magnetic_order": "ferromagnetic", "kind_of_order_is_decided_in_this_method": false}, "notes_on_the_results": {"notes": ["The remaining notes are on the crystal's structure and ground state.", "The ground state's moments on plutonium are the spins alone, without the orbital moments that spin–orbit coupling brings. The real moments on plutonium, and their order, may be quite different, or they may vanish.", "The magnetic order is undecided, since an order that lay near or below parallel spins in rougher runs has no final run on this structure.", "The ground state's band edges weren't searched for again with spin–orbit coupling, so its gap with that may be too wide."]}, "run_times": {"this_property": ["Our DFT code, r²SCAN single point with density of states (32 atoms, 45 k-points, 300-point k-mesh for the density of states, spin-polarised): 5.8 min on 16 vCPUs (Intel Xeon)."]}}